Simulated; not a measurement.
{"formula": "AgIn3As2S2", "space_group": "P-4m2", "property": "Seebeck coefficient against doping and temperature", "of": {"carriers": "electrons"}, "method": {"name": "Boltzmann equation at a constant relaxation time, on HSE06's bands with spin–orbit coupling", "program": "The DFT code and BoltzTraP2 26.3.1", "known_error": "In our tests on 16 doped crystals with gaps under 1 eV in r²SCAN, it missed 66 measured coefficients by 20 μV/K in the median, and nine in ten by under 70. Our tests had bands that were fitted to HSE06's levels at fewer k-points. Our checks add no k-points between the lines that a note describes, so a value can occasionally be off by several times what they show, above all where many bands cross near an edge, as in a supercell."}, "notes": ["Each mass is that of one parabolic band with as many electrons and the same conductivity or Seebeck coefficient. Those are of the electrons alone, and count the undoped crystal's own among them.", "The values without an axis are for grains of all orientations side by side.", "While one sign of carrier conducts, the coefficient depends on how the relaxation time changes with energy, and not on its length. The second set of values has scattering in proportion to the density of states, which in doped crystals missed measurements by more, nearly always falling short, and sometimes had the wrong sign.", "The highest power factor is sought among the dopings of 10¹⁷ to 10²¹ per cm³ that give the coefficient the carriers' own sign, and leave the Fermi level within 0.5 eV of the gap.", "Doping only moves the Fermi level in the static crystal's bands, which is crude at 10²¹ per cm³. Phonon drag and polarons are left out, and whether the crystal can be so doped or so heated isn't calculated.", "The remaining notes are on the crystal's structure and ground state.", "r²SCAN+rVV10 puts Cu's and Ag's filled d levels too high, so such a compound's gap is typically 0.6 to 1.1 eV too narrow, and can close."], "caution": "Some of these results are doubtful; see the notes after them.", "structure": {"cell": {"a": 4.205, "c": 11.831}, "sites": [["Ag", "1a", 0, 0, 0], ["In", "1d", 0, 0, 0.5], ["In", "2f", 0.5, 0.5, 0.2386], ["As", "2g", 0, 0.5, 0.3689], ["S", "2g", 0, 0.5, 0.8788]], "relaxed_in": "r²SCAN+rVV10", "starting_structure": "a calculated one, made by putting other elements into a structure from the Materials Project or the Crystallography Open Database and relaxing it with the learned potential PET-OMat"}, "values": {"net_doping_per_cm3": [1e+18, 1e+19, 1e+20, 1e+21], "seebeck_coefficient_microvolt_per_K": {"300 K": [-178, -57, null, null], "600 K": [-268, -110, null, null], "900 K": [-310, -155, null, null]}, "seebeck_coefficient_with_scattering_by_density_of_states_microvolt_per_K": {"300 K": [-127, -22, null, null], "600 K": [-205, -54, null, null], "900 K": [-250, -87, null, null]}, "seebeck_coefficient_by_axis_microvolt_per_K": {"a": {"300 K": [-177, -57, null, null], "600 K": [-267, -110, null, null], "900 K": [-308, -155, null, null]}, "c": {"300 K": [-178, -58, null, null], "600 K": [-269, -111, null, null], "900 K": [-315, -156, null, null]}}, "conductivity_over_relaxation_time_1e18_per_ohm_m_s": {"300 K": [0.32, 2.5, null, null], "600 K": [0.28, 2.4, null, null], "900 K": [0.27, 2.2, null, null]}, "conductivity_over_relaxation_time_by_axis_1e18_per_ohm_m_s": {"a": {"300 K": [0.34, 2.7, null, null], "600 K": [0.3, 2.5, null, null], "900 K": [0.29, 2.3, null, null]}, "c": {"300 K": [0.27, 2.2, null, null], "600 K": [0.24, 2.1, null, null], "900 K": [0.23, 1.9, null, null]}}, "undoped_seebeck_coefficient_microvolt_per_K": {"600 K": -444, "900 K": -296}, "undoped_seebeck_coefficient_with_scattering_by_density_of_states_microvolt_per_K": {"600 K": -548, "900 K": -351}, "undoped_seebeck_coefficient_by_axis_microvolt_per_K": {"a": {"600 K": -426, "900 K": -279}, "c": {"600 K": -490, "900 K": -340}}, "undoped_conductivity_over_relaxation_time_1e18_per_ohm_m_s": {"600 K": 0.0052, "900 K": 0.089}, "undoped_conductivity_over_relaxation_time_by_axis_1e18_per_ohm_m_s": {"a": {"600 K": 0.0057, "900 K": 0.096}, "c": {"600 K": 0.0044, "900 K": 0.074}}, "undoped_carriers_of_each_sign_per_cm3": {"600 K": 1.6e+16, "900 K": 3.2e+17}, "fermi_level_above_the_conduction_band_bottom_eV": {"300 K": [0.03, 0.18, null, null], "600 K": [-0.02, 0.16, null, null], "900 K": [-0.09, 0.13, null, null]}, "conductivity_mass_in_electron_masses": {"300 K": [0.088, 0.11, null, null], "600 K": [0.1, 0.12, null, null], "900 K": [0.11, 0.13, null, null]}, "seebeck_mass_in_electron_masses": {"300 K": [0.079, 0.09, null, null], "600 K": [0.085, 0.094, null, null], "900 K": [0.092, 0.099, null, null]}, "highest_power_factor_over_relaxation_time_1e10_W_per_m_K2_s": {"300 K": 1.1, "600 K": 2.9, "900 K": 5.3}, "doping_at_that_power_factor_per_cm3": {"300 K": 2e+18, "600 K": 7e+18, "900 K": 2e+19}, "seebeck_coefficient_at_that_power_factor_microvolt_per_K": {"300 K": -138, "600 K": -131, "900 K": -130}, "gap_of_these_bands_eV": 0.66}, "ground_state": {"method": "r²SCAN+rVV10", "program": "dft", "energy_above_hull_meV_per_atom": 42, "magnetic_order": "none"}, "notes_on_the_results": {"notes": ["HSE06's levels were calculated at every k-point. A rough fit to them, from r²SCAN's bands, served only to choose the first of those k-points.", "The bands have a gap of 0.66 eV, against a gap of 0.19 eV in r²SCAN with spin–orbit coupling. HSE06 was made self-consistent on a thin k-mesh, which can widen a narrow gap by about 0.05 eV.", "Within 0.3 eV of their bottom, the conduction bands have minima at Γ (one valley).", "The sums count the calculated bands' states within 1.2 eV of the band edges, with BoltzTraP2's limit on the Fermi function's argument (fd._FD_XMAX) set to 60. For the second set, our script finds the mean squared velocity at each energy in bins of 0.005 meV, on up to eight randomly shifted k-meshes.", "BoltzTraP2 interpolated the bands from 423 k-points that symmetry leaves distinct, and misses further points near the edges by about 1 meV. The crystal's lattice planes lie up to 11.8 Å apart, so each k-point near a band edge was put on a line of 16 across the zone, at right angles to those planes. As a check, the sums were repeated with lines of half as many, and with a Fourier series that is smoother from one line to the next, each time with other random shifts. That changes the given tables of Seebeck coefficients and conductivities by 1% or less, with a coefficient's size taken as at least 86 μV/K and at most 500.", "The undoped crystal's own electrons and holes change the coefficient by 10 μV/K or more up to 10¹⁸ per cm³ at 900 K, and the second set's often at heavier doping and lower temperature too. Those values hang on the gap, and on giving electrons and holes the same relaxation time.", "The undoped values hang on the gap, and the coefficient above all on the assumption that electrons and holes have the same relaxation time. At 600 K they hold only for a perfect crystal, since a real one's defects can outnumber so few carriers. At 300 K so few carriers cross the gap that they aren't given.", "A null Seebeck coefficient at one doping is where the Fermi level would lie over 0.5 eV beyond the gap, which wasn't calculated."]}, "run_times": {"this_property": ["r²SCAN single point, 2 runs (8 atoms): 10 s (50 k-points) and 14 s (196 k-points) on 4 vCPUs (Intel Xeon 6975P-C).", "r²SCAN single point with band energies, 3 runs (8 atoms, 128 k-points): from 10 s (bands at 3 k-points) to 13 s (bands at 85 k-points) on 4 vCPUs, summing to 33 s.", "r²SCAN+SOC single point with band energies, 4 runs (8 atoms, 100 k-points): from 13 s (bands at 16 k-points) to 28 s (bands at 65 k-points) on 16 vCPUs (AMD EPYC), summing to 82 s.", "r²SCAN+SOC single point with band energies (8 atoms, 100 k-points, bands at 6 k-points): 41 s on 4 vCPUs (AMD EPYC).", "Gaussian-process model of a hybrid's correction to the bands, 3 runs: 1 to 2 s each on 4 vCPUs (Intel Xeon), summing to 4 s.", "HSE06+SOC single point with band energies, 5 runs (8 atoms, 16 k-points, light settings): from 3.6 min (bands at 19 k-points) to 27 min (bands at 153 k-points) on 16 vCPUs, summing to 72 min.", "BoltzTraP2, band interpolation and Boltzmann transport, 3 runs (8 atoms, 12 bands): from 25 s (423 irreducible k-points) to 33 s (268 irreducible k-points) on 4 vCPUs (Intel Xeon), summing to 86 s.", "BoltzTraP2, band interpolation and search for valleys (8 atoms, 12 bands, 117 irreducible k-points): 8 s on 4 vCPUs (Intel Xeon).", "Together these used 20 vCPU-hours."]}}